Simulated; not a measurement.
{"fragment": "CHCHCCHCHCHCCH", "formula": "C8H6", "face": "Rh(100)", "about": "Part of a network of reactions for the thermal atomic layer deposition of Rh on itself. The slab was cut from the crystal at rev-vdW-DF2's lattice (a = 3.811 Å), and is 7.6 Å thick, with its lowest 60% of atoms held. In rev-vdW-DF2 its surface energy is 14% above that of the lowest face that was tried, (111). In rev-vdW-DF2's tests of this slab with Cl, CO and an adatom, a finer k-mesh than the energies' moved an energy of adsorption by up to 0.01 eV (0.6%), a wider cell (where the site was the same) by 0.007 eV (0.4%), and more held layers by 0.02 eV (1.1%), where the percentages are of those energies' mean size.", "method": "Plane-wave PAW DFT. rev-vdW-DF2 made the structures and vibrations, from starts that learned potentials proposed, and r²SCAN+rVV10, optB88-vdW and RPBE are single points on those structures. optB88-vdW is close kin to rev-vdW-DF2, so their agreement shows little, and RPBE has no dispersion, so it binds large fragments too weakly. A star marks what is adsorbed. Each fragment is alone in its cell on a clean face, where a film that grows is crowded and rough. Energies are electronic, with no zero-point energy unless they say so. The slab is Rh80, with its lowest 48 atoms held, in a cell of 1.16 nm² by 22.5 Å, with a dipole correction. Its k-mesh is 2×2 shifted for structures and 3×3 for energies, which are extrapolated from a Gaussian smearing of 0.2 eV. Each energy had a search for lower electronic states. rev-vdW-DF2's also tested for a magnet, and the other methods have spin only where it found one. Free molecules and solids were relaxed in rev-vdW-DF2 too, in cells and meshes of their own, and each method has one cutoff for them and the slab. Atoms count as bonded within 1.22 times the sum of their covalent radii plus 0.1 Å, and hollows of different stacking aren't told apart. Wavenumbers are with the slab held still, so by the reduced mass the stretch of a bond to one of its atoms is too low, by up to about half where that atom is much the lighter.", "search": "The learned potential PET-MAD relaxed 112 starts, which were made by docking it at random sites. It then tried 96 changes to the lowest. Another learned potential relaxed 144 more starts. DFT relaxed 2 of the proposed structures.", "known_errors": ["Against 9 binding energies of H, O and small molecules on Ru, Rh and Ir, derived from measurements, the mean absolute error was 0.33 eV (29% of the mean size) in rev-vdW-DF2, 0.49 (43%) in r²SCAN+rVV10, 0.33 (29%) in optB88-vdW and 0.29 (25%) in RPBE. In rev-vdW-DF2, all of them were too strong. RPBE's error is mostly that of NH₃ and two alkanes, which it binds too weakly or not at all. In rev-vdW-DF2, 7 differences between them of over 0.2 eV (0.61 on average) were 25% off, and 100% had the right sign. So rev-vdW-DF2 missed our pass mark (0.2 eV and 25%, with differences under 50% off and 85% right in sign). Trends between faces are barely tested. No measured case had a halogen, a precursor or a large ligand, or was on Mo or a compound.", "A random 75 early fragments were searched again, about three times as hard and from another seed. In rev-vdW-DF2 that found a state over 0.1 eV lower (3% of a mean formation energy) in 6 of them, by at most 0.8 eV. The larger ones among them had had about 50 to 65 starts on PET-MAD, where later ones have 112."], "first_starts_that_became_something_else_on_PET-MAD": {"CHCCHCHCHCCHC* + H*": 5, "CHCCHCHCHCCCH* + H*": 4, "cyclo[C(CH)CHCHCCHCHCH]*": 3, "cyclo[CCHCHCH(CCH)CHCH]*": 1, "others": 13}, "formation_energy_eV": {"reaction": "8 CH4(g) → CHCHCCHCHCHCCH* + 13 H2(g)", "rev-vdW-DF2": 6.04, "r²SCAN+rVV10": 6.69, "optB88-vdW": 6.24, "RPBE": 9.16, "range": "3.12 eV, 44% of their mean size (0.65 eV without RPBE)", "signs": "agree"}, "in_rev-vdW-DF2": {"bonded": "C to 2 Rh (×4); C to 1 Rh (×4)", "bonds_to_the_slab_Å": {"C1–Rh(s)": [2.06, 2.08], "C3–Rh(s)": [2.03, 2.1], "C4–Rh(s)": [2.14], "C6–Rh(s)": [2.25], "C8–Rh(s)": [2.25], "C10–Rh(s)": [2.05, 2.05], "C11–Rh(s)": [2.33], "C13–Rh(s)": [2.0, 2.11]}, "own_bonds_Å": {"C1–C3": 1.43, "C3–C4": 1.43, "C4–C6": 1.46, "C6–C8": 1.45, "C8–C10": 1.44, "C10–C11": 1.45, "C11–C13": 1.42}, "bader_charge_e": -0.78, "bader_charges_e": {"C1": -0.21, "C3": -0.19, "C4": -0.06, "C6": -0.07, "C8": -0.07, "C10": -0.18, "C11": -0.06, "C13": -0.22}, "work_function_eV": {"clean": 5.37, "with_it": 4.53}, "d_band_centre_of_the_bonded_atoms_when_clean_eV": -1.69, "largest_move_of_a_slab_atom_Å": 0.27, "wavenumbers_cm-1": "119 194 258 302 320 346 358 391 413 431 464 477 511 564 572 577 677 704 734 793 815 854 874 912 967 1017 1029 1106 1145 1178 1198 1228 1345 1350 1376 1402 2957 2966 2998 3008 3016 3038", "poses_and_their_eV_above_it_on_the_structures_mesh": [["C to 2 Rh (×4); C to 1 Rh (×4)", 0.0], ["C to 2 Rh (×4); C to 1 Rh (×4)", 0.7]], "structure_Å": "C1 0.00 0.00 1.52; H2 0.56 0.01 2.47; C3 -1.42 -0.09 1.50; C4 -2.35 -1.01 2.08; H5 -1.96 -1.84 2.69; C6 -3.79 -0.79 2.10; H7 -4.36 -1.51 2.71; C8 -4.31 0.56 2.07; H9 -5.21 0.74 2.67; C10 -3.56 1.70 1.61; C11 -3.93 3.03 2.04; H12 -4.63 3.11 2.89; C13 -3.24 4.19 1.61; H14 -3.25 5.09 2.25; Rh(s) 0.65 1.33 0.09; Rh(s) 0.67 -1.33 0.07; Rh(s) -2.05 1.40 0.26; Rh(s) -2.02 -1.43 0.01; Rh(s) -4.68 -1.35 0.10; Rh(s) -4.81 1.35 0.02; Rh(s) -4.75 4.07 0.13; Rh(s) -1.98 4.07 0.06"}, "run_times": ["a search for a fragment's poses with the learned potential PET-MAD (94 atoms): 748 s on 16 vCPUs (AMD EPYC).", "relaxations with a learned potential, and not DFT (94 atoms): 28 s on one shared H100.", "rev-vdW-DF2 relaxation of a slab, 3 runs (80 to 94 atoms): 67 to 276 s each on 16 vCPUs (AMD EPYC, Intel Xeon).", "rev-vdW-DF2 single point on a slab, with a search for lower electronic states, 3 runs (80 to 94 atoms): 26 to 1,051 s each on 16 vCPUs (AMD EPYC, Intel Xeon).", "r²SCAN+rVV10 single point on a slab, with a search for lower electronic states, 2 runs (80 to 94 atoms): 309 to 370 s each on 16 vCPUs (Intel Xeon).", "optB88-vdW single point on a slab, with a search for lower electronic states, 2 runs (80 to 94 atoms): 98 to 123 s each on 16 vCPUs (Intel Xeon).", "RPBE single point on a slab, with a search for lower electronic states, 2 runs (80 to 94 atoms): 41 to 52 s each on 16 vCPUs (AMD EPYC, Intel Xeon).", "rev-vdW-DF2 force constants of an adsorbate by finite differences in the DFT code, 3 runs (94 atoms): 486 to 798 s each on 16 vCPUs (AMD EPYC)."]}